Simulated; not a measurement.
{"formula": "Ca3Co2Sn7", "space_group": "Cmmm", "property": "orbital make-up of the electronic states", "method": {"name": "r²SCAN, with Löwdin's projections of the states", "program": "our DFT code", "known_error": "In our tests on 61 crystals, our DFT code and VASP agreed within 0.05 eV on a centre and 1 point on a share nine times in ten, but another choice of orbitals often changes a share by 10 to 60% of itself, and typically moves a centre by 0.1 eV, or by 0.3 for an early metal's d and 0.7 for a metal's p."}, "notes": ["Our DFT code projects the states on free atoms' orbitals, made orthogonal by Löwdin's method, and our own script averages over energy, so counts and shares are approximate.", "A shell's centre is the mean energy of the middle 80% of its filled states, over all its element's atoms, and its marks are the means around their 10% and 90% points. Its count includes its share of the bonds, so a formally empty shell has one too.", "Energies are from the Fermi level, and states are counted down to −12 eV, or −17 for Sn 5s and Sn 5p. A shell may have gaps between its marks, so its centre is a mean and needn't be a level. Weight in a distant band can pull a mark far out, and the centre too.", "Densities of states are of both spins, and are converged to about 5%, except beside narrow peaks and in dips. Those at the Fermi level are averaged over about 0.1 eV, so beside a steep edge they take in its tail.", "The rest of the states lies in shells that aren't named, such as most elements' outer s, or in no orbital, as between the atoms. Most metals' empty p shells aren't projected on, so their neighbours' counts and shares take in part of that weight.", "The empty d shell of Ca is projected on for the shares, and not for the counts.", "The d shell of Ca is wide enough to take in part of the neighbours' states, so its weight at the Fermi level can be too high.", "These states are calculated without spin–orbit coupling, which would split Sn 5p.", "The remaining notes are on the crystal's structure and ground state.", "r²SCAN puts the magnetic metals Cr, Fe and Co too low in energy beside many of their compounds, so one that has been made can seem unstable, most of all where that element is among its competing phases. r²SCAN puts grey tin, the reference for Sn, about 0.1 eV per atom too far below white tin, the metal (against the real difference in Mehl et al., arXiv:2010.07168). So a metal's formation energy can be about 0.1 eV too high for each Sn atom, as our fit to measured intermetallics also finds, with a wide scatter. That changes its energy above the hull only where elemental Sn is a competing phase."], "caution": "The crystal's structure or ground state is in some doubt; see the notes after the results.", "values": {"filled_shells": {"Co 3d": {"electrons_per_atom": 8.1, "centre_eV": -1.66, "lower_mark_eV": -3.0, "upper_mark_eV": -0.6}, "Sn 5s": {"electrons_per_atom": 1.6, "centre_eV": -7.41, "lower_mark_eV": -9.8, "upper_mark_eV": -3.2}, "Sn 5p": {"electrons_per_atom": 3.0, "centre_eV": -2.85, "lower_mark_eV": -6.9, "upper_mark_eV": -0.7}}, "states_at_the_fermi_level_per_eV_per_atom": 0.6, "mean_states_per_eV_per_atom_in_ranges_from_the_fermi_level": {"−1.5 to 0 eV": 0.75, "−0.3 to 0 eV": 0.48, "0 to 0.3 eV": 0.64, "0 to 1.5 eV": 0.42}, "shares_at_the_fermi_level_percent": {"Sn 5p": 39, "Co 3d": 34, "Ca 3d": 13, "Sn 5s": 8, "the rest": 5}, "states_at_the_fermi_level_per_eV_per_atom_of_its_element": {"Ca 3d": 0.32, "Co 3d": 1.23, "Sn 5s": 0.085, "Sn 5p": 0.4}}, "structure": {"cell": {"a": 4.591, "b": 27.288, "c": 4.595}, "sites": [["Ca", "2a", 0, 0, 0], ["Ca", "4j", 0, 0.3157, 0.5], ["Co", "4i", 0, 0.1272, 0], ["Sn", "2c", 0.5, 0, 0.5], ["Sn", "4i", 0, 0.2172, 0], ["Sn", "4i", 0, 0.4094, 0], ["Sn", "4j", 0, 0.0889, 0.5]], "relaxed_in": "r²SCAN", "starting_structure": "a calculated one, made by putting other elements into a structure from the Materials Project or the Crystallography Open Database and relaxing it with the learned potential PET-OMat"}, "ground_state": {"method": "r²SCAN", "program": "our DFT code", "energy_above_hull_meV_per_atom": 80, "magnetic_order": "antiferromagnetic", "kind_of_order_is_decided_in_this_method": false}, "notes_on_the_results": {"notes": ["Within 1.5 eV of the Fermi level the density of states, per eV and atom and averaged over about 0.1 eV, is highest (1.16) at −0.85 eV. Within 1.5 eV of the Fermi level it is lowest (0.23) at +0.95 eV.", "The remaining notes are on the crystal's structure and ground state.", "The magnetic order is undecided, since the lowest states are too close to rank with confidence. DFT often gives a metal weak moments that the real one lacks, so this one's may not be real."]}, "run_times": {"this_property": ["Our DFT code, r²SCAN single point with density of states, 2 runs (24 atoms, 256 k-points, 1,575-point k-mesh for the density of states, spin-polarised): 5.2 to 6.6 min each on 16 vCPUs (AMD EPYC).", "Of these, the runs added for the analysis of the shells (methods run: r²SCAN) used 83 vCPU-minutes.", "Of these, the runs added for the analysis of the Fermi level (methods run: r²SCAN) used 1.8 vCPU-hours.", "A calculation may also rest on runs that weren't added for it."]}}